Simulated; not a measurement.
{"compound": "Ru(C14H20Si2)", "formula": "C14H20RuSi2", "g_per_mol": 345.6, "ligands_with_charges_guessed_from_their_bond_lengths": {"C14H20Si2": "C[Si](C)(c1ccc[cH-]1)[Si](C)(C)[c-]1cccc1, bound by 10 C in the start"}, "crystal": "This packing is hypothetical. The start is the measured structure of Os(C14H20Si2) (at 100 K, Holger Braunschweig et al., 2013, doi:10.1021/ic4012247; COD 4335650), with its Os replaced by Ru. A real crystal of the compound, if there is one, may pack or join in another way, which would probably make it less volatile. As it's used here, it's in P2_1/c and is made of molecules, with 4 C14H20RuSi2 in a primitive cell.", "method": "Plane-wave PAW DFT in VASP 6.6.1, at 520 eV, without spin–orbit coupling. rev-vdW-DF2 relaxed the crystal, with its cell and in its starting symmetry unless a mode at Γ proved clearly unstable, and the free molecule. r²SCAN-D4, r²SCAN+rVV10 and, in all but the dearest crystals, PBE0-D4 are single points on those structures. The compound is taken to stay this crystal and to evaporate whole: melting, other crystal forms, the loss of a ligand and decomposition weren't calculated, so a value doesn't show that it can be sublimed. Each molecule is in a cube that keeps it over 9 Å from its images, with a dipole correction. The crystal's k-mesh is 2×2×1 for its energies, in a primitive cell of 8.4×12.2×14.8 Å, and repeats over at least 10.5 Å for its relaxation. PBE0's exact exchange is cut off at 7 Å in both phases. No larger or smaller molecule was tried in the vapour. Its vibrations weren't calculated, so it has no vapour pressure, and the crystal's stability is untested.", "known_errors": ["In a check against measurements, rev-vdW-DF2 met our marks for enthalpies and temperatures, but missed our mark for changes between like compounds. They're mostly halides, carbonyls, cyclopentadienyls and β-diketonates, with no amide or alkoxide. Some vibrations, single points and gases' shapes were redone after its first scores.", "On 69 measured crystals the enthalpy's mean error was 13% in rev-vdW-DF2, 13% in r²SCAN-D4, 19% in r²SCAN+rVV10 and 11% in PBE0-D4, with biases of +8%, +3%, +17% and +3%. Part of that is the measurements', as two of one compound differ by 13% on average, in the 39 that have several. In rev-vdW-DF2 the change between 92 like pairs was off by 14 kJ/mol (81% of its mean size), with the right sign in 40 of the 53 changes of 10 kJ/mol or more.", "On 29, the kelvins at which a measured pressure is reached were off by 8%, 12%, 8% and 12%, in that order of methods, and the pressures by a mean 1.0, 1.6, 1.0 and 1.7 powers of ten. For the 16 metal-organics, hypothetical packings included, log10 of the calculated pressure over the measured one averaged +1.2, +1.9, +0.1 and +2.4, and 9 M(acac)3's entropies of sublimation were 12 to 20% too high, which r²SCAN+rVV10's high enthalpies offset.", "Hypothetical packings were off by 24% in 25 enthalpies and 15% in 6 temperatures, in rev-vdW-DF2. The worst temperature, ZrBr4's, was off by -44%.", "A second DFT program, our DFT code, repeated 44 early crystals' static energies on the same structures. It differed by a mean 1.5% in r²SCAN+rVV10, but was always lower in rev-vdW-DF2: by 4 to 7% for compounds with carbon, and by up to 18% for halides.", "In small crystals, 680 eV (six tested) or finer grids (five) moved the static energies by 0.6% at most. Another 3 Å on the least vacuum and the mesh's least repeat (eleven) moved them by up to 0.3%, or 2% in SbI3. A larger cell for the vibrations moved six crystals' entropies by up to 1.6%, and their lowest optical modes by up to 7%, but in 39 whose first cell had forces of over 0.04 eV/Å it moved the entropy by up to 6%, and in 17 of those a low mode by 10 to 58%. ", "For a random 30 early molecules of over 35 atoms, a longer search of the gas's shapes, from another seed, gained at most 0.6 kJ/mol (0.3% of the static energy). "], "spin": {"net_unpaired_electrons": "0", "about": "No other spin of the crystal's own molecule was calculated."}, "sublimation": [{"change": "Ru(C14H20Si2), crystal → Ru(C14H20Si2), gas", "static_energy_kJ_per_mol": {"rev-vdW-DF2": 115.5, "r²SCAN-D4": 104.3, "r²SCAN+rVV10": 119.0, "PBE0-D4": 104.1, "range": "14.9 kJ/mol, 13% of their mean size"}, "enthalpy_at_298_K_kJ_per_mol_guessed_as_2RT_less": {"rev-vdW-DF2": 110.5, "r²SCAN-D4": 99.3, "r²SCAN+rVV10": 114.0, "PBE0-D4": 99.1, "range": "14.9 kJ/mol, 14% of their mean size"}}], "parts_of_the_first_static_energy_kJ_per_mol": {"parting_the_rigid_molecules_in_rev-vdW-DF2": 118.9, "their_relaxing_in_the_gas_in_rev-vdW-DF2": -3.4, "the_D4_term_of_r²SCAN-D4": 70.1, "the_D4_term_of_PBE0-D4": 114.5}, "in_rev-vdW-DF2": {"mean_bonds_Å": {"relaxed_crystal": {"Ru–C": 2.185}, "gas": {"Ru–C": 2.184}}, "crystal": {"density_g_per_cm3": 1.608, "short_contacts_between_molecules_Å": {"C···H": 2.58, "H···H": 2.21, "C···C": 3.63, "Ru···C": 4.06}, "space_group": "P2_1/c", "hall_symbol": "-P 2ybc", "cell_Å_and_degrees": [12.217, 8.371, 15.726, 90.0, 117.407, 90.0], "fractional_sites": "Ru 0.3363 0.8919 0.2199; Si 0.2679 0.1616 0.3469; Si 0.1138 0.1593 0.1841; C 0.2011 0.1031 0.4292; C 0.3511 0.3592 0.3847; C 0.0986 0.3586 0.1235; C 0.9607 0.0932 0.1745; C 0.4632 0.7539 0.3457; C 0.5314 0.8743 0.3252; C 0.2247 0.7554 0.0887; C 0.2927 0.8759 0.0682; C 0.3736 0.8338 0.3659; C 0.4841 0.0277 0.3330; C 0.1457 0.8342 0.1206; C 0.2550 0.0288 0.0874; C 0.3847 0.0045 0.3574; C 0.1640 0.0051 0.1210; H 0.2762 0.0918 0.5030; H 0.1529 0.9872 0.4085; H 0.1347 0.1925 0.4292; H 0.2865 0.4582 0.3741; H 0.4197 0.3554 0.4611; H 0.4004 0.3856 0.3426; H 0.0780 0.4551 0.1616; H 0.0250 0.3555 0.0488; H 0.1854 0.3901 0.1222; H 0.8913 0.0833 0.0988; H 0.9260 0.1781 0.2103; H 0.9690 0.9754 0.2085; H 0.4778 0.6256 0.3464; H 0.6066 0.8530 0.3076; H 0.2303 0.6273 0.0800; H 0.3592 0.8555 0.0413; H 0.3069 0.7750 0.3834; H 0.5178 0.1422 0.3213; H 0.0828 0.7743 0.1418; H 0.2898 0.1437 0.0780"}, "gas": {"Ru(C14H20Si2)": {"search": "The learned potential OrbMol-v2 relaxed 16 shaken starts, with any groups turned, and no other isomer tried. DFT relaxed the shape that it has in the crystal's start, and the potential's lowest. The second ended lower, by 2.3 kJ/mol.", "ligand_atoms_at_bonding_distance": "Ru has 10 C", "dipole_D": 0.1, "structure_Å": "Ru -0.394 -0.417 -1.056; Si 1.623 0.038 1.526; Si -0.386 1.272 1.788; C 2.175 -0.860 3.094; C 3.025 1.150 0.920; C -0.120 3.035 2.411; C -1.582 0.377 2.945; C -0.078 -2.591 -1.212; C 0.871 -1.927 -2.055; C -2.307 0.407 -1.791; C -1.227 1.209 -2.285; C 0.143 -2.146 0.135; C 1.675 -1.077 -1.228; C -2.268 0.450 -0.359; C -0.523 1.744 -1.154; C 1.232 -1.192 0.146; C -1.154 1.274 0.062; H 1.399 -1.553 3.453; H 2.390 -0.148 3.907; H 3.089 -1.446 2.904; H 3.278 1.904 1.682; H 3.934 0.561 0.712; H 2.748 1.685 -0.002; H 0.539 3.604 1.736; H 0.343 3.040 3.412; H -1.080 3.573 2.477; H -1.170 0.328 3.965; H -1.774 -0.654 2.611; H -2.549 0.904 2.997; H -0.824 -3.315 -1.533; H 0.972 -2.054 -3.130; H -3.035 -0.129 -2.395; H -0.992 1.393 -3.331; H -0.424 -2.474 1.006; H 2.480 -0.434 -1.579; H -2.955 -0.070 0.306; H 0.349 2.395 -1.206"}}}, "run_times": ["r²SCAN single point on a molecule, to choose its spin, in VASP (37 atoms): 76 s on 16 vCPUs (AMD EPYC).", "rev-vdW-DF2 relaxation of a crystal and its cell in VASP (148 atoms): 974 s on 16 vCPUs (AMD EPYC).", "single points on a crystal, up to r²SCAN+rVV10, in VASP (148 atoms): 538 s on 16 vCPUs (AMD EPYC).", "single points on a crystal, up to PBE0, in VASP (148 atoms): 1,935 s on 16 vCPUs (AMD EPYC).", "rev-vdW-DF2 single point on a molecule in its crystal's shape, in VASP (37 atoms): 134 s on 16 vCPUs (AMD EPYC).", "a search of a molecule's shapes, with the learned potential OrbMol-v2 (37 atoms): 71 s on 8 vCPUs (Intel Xeon).", "rev-vdW-DF2 relaxation of a molecule in VASP, 2 runs (37 atoms): 1,020 to 1,143 s each on 16 vCPUs (AMD EPYC).", "single points on a molecule, up to r²SCAN+rVV10, in VASP (37 atoms): 413 s on 16 vCPUs (AMD EPYC).", "single points on a molecule, up to PBE0, in VASP (37 atoms): 347 s on 16 vCPUs (Intel Xeon)."]}